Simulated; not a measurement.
{"material": "MoNi₄ on AlGaSb₂(110)", "family": "metallic compounds on III–V and II–VI semiconductors", "design": {"semiconductor": "AlGaSb2", "face": "(110)", "contact": "MoNi4"}, "name": "MoNi₄ on AlGaSb₂(110)", "semiconductor": "AlGaSb2", "semiconductor_face": "(110)", "contact": "MoNi4", "contact_structure": "relaxed from COD 1523776", "contact_space_group": "I4/m", "spin": "none, so any magnetic order is left out", "terminating_element": null, "segregated_element": null, "method": "Periodic cells of alternating semiconductor and contact, each with two interfaces and its own orientation of the contact, which takes the strain. The learned potential PET-MAD chose each cell's endings and arrangement. Our DFT code then relaxed all but the semiconductor's middle in r²SCAN (PAW, 480 eV). A barrier joins r²SCAN's Fermi level to the bulk's HSE06 band edges through the electrostatic potential in that middle, with spin–orbit coupling in the valence edge. It and the interface energy are means of the cell's two interfaces. The interface energy is against the bulk semiconductor and the strained contact, whose strain energy is the learned potential's, at the chemical potentials given, and against the pure element for any added atoms. A relaxation has settled once its forces are under 0.12 eV/Å and the next step promises under 0.03 eV, or once they are under 0.35 eV/Å and two steps have gained under 0.03 eV.", "check_against_measurements": {"summary": "This method failed its comparison with measurements on such contacts. Against 47 published barriers of cleanly laid contacts on III–V crystals, nearly all pure metals and two on an antimony-covered face, it was 0.30 eV off (root mean square), and 0.19 eV too low on average. The difference between two contacts on one crystal was 0.22 eV off, which is worse than the 0.17 eV of predicting none, though the difference between two semiconductors under one metal did beat that. These compounds, the ordered alloys and interface energies are unchecked. So these values are this method's, and aren't known to be a real contact's.", "properties": {}}, "notes": ["every interface is clean and at 0 K; the search lets the outer 3 to 4 Å of each crystal mix, which for a reactive metal can take up most or all of the contact, as that may be only 11 Å thick", "the search is short and can miss the lowest arrangement, and the barriers have no image lowering or band bending", "the k-mesh is shifted to leave out the zone's centre, so states at a band's very edge aren't sampled; a negative barrier means that the Fermi level lies in the band, and its size is rough", "VASP supplied the band edges' small steps from the k-mesh to the true extrema, and the spin–orbit shift", "AlGaSb₂ is an ordered crystal, which stands for the alloy with equal parts", "a parent compound's calculated gap is 0.2 to 0.4 eV too narrow, so this crystal's is probably narrower than the real alloy's"], "electron_barrier_eV": 0.46, "hole_barrier_eV": 0.38, "hse06_band_gap_eV": 0.85, "interface_energy_J_per_m2": 0.67, "values_are": "means over the cells", "cells_without_a_result": 0, "barrier_standard_error_eV": 0.1, "barrier_standard_error_is": "from the 0.14 eV by which such a contact's cells usually scatter", "chemical_potentials_against_the_elements_eV": {"Al": -0.33, "Ga": -0.33, "Sb": -0.17, "Mo": -0.09, "Ni": -0.02}, "cells": [{"contact_face": "(211)", "contact_strains_percent": [-0.3, -2.2], "area_angstrom2": 107.2, "formula": "Al29Ga24Mo20Ni97Sb52", "electron_barrier_eV": 0.48, "hole_barrier_eV": 0.36, "interface_energy_J_per_m2": 0.53, "k_mesh": [4, 2, 1], "largest_force_eV_per_angstrom": 0.048, "relaxation_settled": true, "thickest_mixed_layer_angstrom": 1.2, "contact_atoms": 117, "contact_atoms_over_3.6_angstrom_from_the_semiconductors": 60, "structure_from_the_learned_potential": {"lattice_angstrom": [[8.716, 0.0, 0.0], [0.0, 12.304, 0.0], [-0.794, 3.553, 39.532]], "species": ["Ni", "Ni", "Ni", "Ni", "Ni", "Ni", "Ni", "Ni", "Ni", "Ni", "Ni", "Ni", "Mo", "Mo", "Mo", "Mo", "Ni", "Ni", "Ni", "Ni", "Ni", "Ni", "Ni", "Ni", "Ni", "Ni", "Ni", "Ni", "Ni", "Ni", "Al", "Ni", "Al", "Al", "Al", "Al", "Sb", "Ga", "Sb", "Sb", "Ga", "Sb", "Ni", "Sb", "Sb", "Sb", "Ga", "Ga", "Sb", "Sb", "Al", "Al", "Sb", "Sb", "Al", "Al", "Sb", "Sb", "Ga", "Sb", "Ga", "Ga", "Sb", "Ga", "Sb", "Sb", "Al", "Sb", "Al", "Sb", "Al", "Sb", "Al", "Ga", "Sb", "Ga", "Sb", "Ga", "Sb", "Ga", "Sb", "Sb", "Al", "Sb", "Al", "Sb", "Al", "Sb", "Al", "Ga", "Sb", "Ga", "Sb", "Ga", "Sb", "Ga", "Sb", "Sb", "Al", "Sb", "Al", "Sb", "Al", "Sb", "Al", "Ga", "Sb", "Ga", "Sb", "Ga", "Sb", "Ga", "Sb", "Sb", "Sb", "Al", "Al", "Sb", "Sb", "Al", "Al", "Ga", "Ga", "Ga", "Sb", "Sb", "Ga", "Sb", "Sb", "Sb", "Sb", "Ni", "Ni", "Ni", "Sb", "Sb", "Al", "Al", "Al", "Al", "Ni", "Ni", "Ni", "Ni", "Ni", "Ni", "Ni", "Ni", "Ni", "Ni", "Ni", "Ni", "Ni", "Ni", "Mo", "Mo", "Mo", "Mo", "Ni", "Ni", "Ni", "Ni", "Ni", "Ni", "Ni", "Ni", "Ni", "Ni", "Ni", "Ni", "Ni", "Ni", "Ni", "Ni", "Mo", "Mo", "Mo", "Mo", "Ni", "Ni", "Ni", "Ni", "Ni", "Ni", "Ni", "Ni", "Ni", "Ni", "Ni", "Ni", "Ni", "Ni", "Ni", "Ni", "Mo", "Mo", "Mo", "Mo", "Ni", "Ni", "Ni", "Ni", "Ni", "Ni", "Ni", "Ni", "Ni", "Ni", "Ni", "Ni", "Ni", "Ni", "Ni", "Ni", "Mo", "Mo", "Mo", "Mo", "Ni", "Ni", "Ni", "Ni"], "cartesian_positions_angstrom": [[0.889, 11.632, -17.99], [3.075, 5.46, -18.003], [7.433, 5.47, -17.998], [5.233, 11.614, -17.972], [4.536, 7.462, -17.586], [0.174, 7.46, -17.537], [6.642, 1.296, -17.529], [2.282, 1.315, -17.513], [8.11, 3.285, -17.21], [5.981, 9.406, -17.204], [1.6, 9.446, -17.2], [3.769, 3.275, -17.195], [7.472, 11.353, -16.802], [5.27, 5.246, -16.819], [0.91, 5.239, -16.799], [3.072, 11.424, -16.746], [2.428, 7.224, -16.358], [6.786, 7.21, -16.296], [0.115, 1.069, -16.27], [4.482, 1.051, -16.276], [1.608, 3.056, -15.943], [3.814, 9.182, -15.913], [5.964, 3.056, -15.893], [8.164, 9.146, -15.848], [5.357, 11.169, -15.485], [0.878, 11.215, -15.443], [3.076, 4.996, -15.424], [7.46, 5.032, -15.416], [4.629, 6.887, -15.157], [0.386, 6.929, -14.996], [6.491, 0.892, -14.97], [2.24, 0.846, -14.933], [1.576, 9.003, -14.864], [8.158, 2.84, -14.846], [3.694, 2.696, -14.824], [5.846, 8.921, -14.823], [3.318, 10.959, -13.939], [2.644, 6.901, -13.887], [7.66, 10.739, -13.852], [5.311, 4.65, -13.864], [7.142, 6.797, -13.792], [0.99, 4.715, -13.78], [8.691, 0.79, -13.749], [2.193, 1.63, -12.307], [5.857, 8.297, -12.062], [6.609, 1.526, -12.045], [4.303, 0.058, -11.756], [0.023, 0.013, -11.537], [3.408, 7.07, -11.358], [8.715, 4.946, -10.158], [1.983, 3.194, -9.979], [6.656, 3.292, -9.948], [4.255, 4.654, -9.852], [0.211, 10.552, -9.674], [6.6, 9.27, -9.688], [2.465, 9.046, -9.672], [4.44, 10.828, -9.617], [6.571, 1.642, -7.74], [8.685, 6.009, -7.727], [2.166, 1.64, -7.734], [0.038, 0.025, -7.616], [4.333, 6.113, -7.61], [6.538, 7.627, -7.61], [4.365, 0.142, -7.538], [2.141, 7.595, -7.512], [8.716, 10.772, -5.448], [6.537, 9.228, -5.448], [8.716, 4.62, -5.448], [6.537, 3.076, -5.448], [4.358, 10.772, -5.448], [2.179, 9.228, -5.448], [4.358, 4.62, -5.448], [2.179, 3.076, -5.448], [8.716, 0.0, -3.269], [6.537, 7.684, -3.269], [8.716, 6.152, -3.269], [6.537, 1.532, -3.269], [4.358, 0.0, -3.269], [2.179, 7.684, -3.269], [4.358, 6.152, -3.269], [2.179, 1.532, -3.269], [8.716, 10.772, -1.09], [6.537, 9.228, -1.09], [8.716, 4.62, -1.09], [6.537, 3.076, -1.09], [4.358, 10.772, -1.09], [2.179, 9.228, -1.09], [4.358, 4.62, -1.09], [2.179, 3.076, -1.09], [8.716, 0.0, 1.09], [6.537, 7.684, 1.09], [8.716, 6.152, 1.09], [6.537, 1.532, 1.09], [4.358, 0.0, 1.09], [2.179, 7.684, 1.09], [4.358, 6.152, 1.09], [2.179, 1.532, 1.09], [8.716, 10.772, 3.269], [6.537, 9.228, 3.269], [8.716, 4.62, 3.269], [6.537, 3.076, 3.269], [4.358, 10.772, 3.269], [2.179, 9.228, 3.269], [4.358, 4.62, 3.269], [2.179, 3.076, 3.269], [8.716, 0.0, 5.448], [6.537, 7.684, 5.448], [8.716, 6.152, 5.448], [6.537, 1.532, 5.448], [4.358, 0.0, 5.448], [2.179, 7.684, 5.448], [4.358, 6.152, 5.448], [2.179, 1.532, 5.448], [4.429, 4.548, 7.558], [0.076, 4.548, 7.563], [2.077, 9.28, 7.575], [6.429, 9.274, 7.582], [4.255, 10.773, 7.615], [8.609, 10.782, 7.632], [2.238, 2.983, 7.71], [6.597, 2.991, 7.728], [4.529, 6.355, 9.471], [0.177, 6.36, 9.475], [-0.007, 12.29, 9.799], [2.37, 7.839, 9.79], [6.729, 7.834, 9.794], [4.207, 12.191, 9.859], [2.108, 1.546, 10.014], [6.33, 1.493, 10.048], [8.443, 4.637, 11.476], [4.081, 4.624, 11.476], [5.641, 6.629, 11.878], [1.302, 6.616, 11.886], [7.814, 0.584, 11.933], [4.361, 10.739, 12.262], [0.108, 10.593, 12.266], [2.737, 8.42, 12.474], [0.731, 2.317, 12.512], [7.071, 8.417, 12.486], [5.104, 2.315, 12.536], [2.021, 4.39, 12.861], [6.374, 4.416, 12.86], [1.414, 0.216, 13.253], [3.536, 6.356, 13.268], [7.893, 6.357, 13.267], [5.766, 0.23, 13.322], [4.92, 8.455, 13.566], [0.579, 8.403, 13.594], [7.208, 2.236, 13.695], [2.856, 2.222, 13.708], [2.23, 10.336, 13.877], [6.576, 10.343, 13.891], [4.265, 4.157, 14.104], [8.625, 4.157, 14.107], [5.718, 6.229, 14.427], [1.366, 6.209, 14.434], [7.985, 0.061, 14.486], [3.607, 0.061, 14.5], [0.733, 2.002, 14.941], [5.074, 2.006, 14.95], [2.854, 8.164, 14.909], [7.211, 8.166, 14.909], [0.025, 10.135, 15.249], [4.379, 10.142, 15.266], [6.49, 3.99, 15.309], [2.135, 3.986, 15.318], [1.46, 12.097, 15.73], [7.933, 5.968, 15.739], [3.576, 5.968, 15.741], [5.825, 12.1, 15.748], [0.695, 7.941, 16.11], [2.896, 1.789, 16.168], [5.051, 7.949, 16.104], [7.257, 1.783, 16.152], [-0.026, 3.768, 16.576], [2.196, 9.91, 16.519], [4.334, 3.771, 16.581], [6.558, 9.913, 16.518], [1.44, 5.749, 16.974], [3.663, 11.894, 16.961], [5.798, 5.753, 16.965], [8.026, 11.888, 16.971], [2.92, 7.704, 17.37], [5.111, 1.551, 17.393], [7.279, 7.703, 17.366], [0.752, 1.55, 17.386], [6.531, 3.556, 17.814], [0.025, 9.704, 17.782], [2.171, 3.556, 17.824], [4.382, 9.706, 17.783], [7.988, 5.518, 18.227], [1.488, 11.662, 18.21], [3.629, 5.518, 18.23], [5.847, 11.66, 18.215], [7.299, 1.34, 18.629], [0.752, 7.496, 18.618], [2.94, 1.342, 18.641], [5.11, 7.494, 18.612], [0.033, 3.325, 19.064], [2.237, 9.476, 19.029], [4.393, 3.322, 19.07], [6.598, 9.472, 19.023], [1.486, 5.284, 19.476], [3.702, 11.438, 19.449], [5.846, 5.283, 19.463], [8.064, 11.436, 19.458], [5.131, 1.126, 19.886], [7.295, 7.29, 19.87], [0.773, 1.134, 19.878], [2.941, 7.285, 19.875], [6.578, 3.091, 20.296], [0.062, 9.252, 20.28], [2.224, 3.097, 20.311], [4.423, 9.246, 20.268], [5.908, 11.217, 20.696], [8.027, 5.08, 20.73], [1.541, 11.234, 20.704], [3.677, 5.072, 20.727], [7.355, 0.892, 21.132], [0.793, 7.053, 21.111], [2.988, 0.907, 21.141], [5.155, 7.043, 21.118]]}, "structure_relaxed_in_r2scan": {"lattice_angstrom": [[8.716, 0.0, 0.0], [0.0, 12.304, 0.0], [-0.799, 3.545, 39.549]], "species": ["Ni", "Ni", "Ni", "Ni", "Ni", "Ni", "Ni", "Ni", "Ni", "Ni", "Ni", "Ni", "Mo", "Mo", "Mo", "Mo", "Ni", "Ni", "Ni", "Ni", "Ni", "Ni", "Ni", "Ni", "Ni", "Ni", "Ni", "Ni", "Ni", "Ni", "Al", "Ni", "Al", "Al", "Al", "Al", "Sb", "Ga", "Sb", "Sb", "Ga", "Sb", "Ni", "Sb", "Sb", "Sb", "Ga", "Ga", "Sb", "Sb", "Al", "Al", "Sb", "Sb", "Al", "Al", "Sb", "Sb", "Ga", "Sb", "Ga", "Ga", "Sb", "Ga", "Sb", "Sb", "Al", "Sb", "Al", "Sb", "Al", "Sb", "Al", "Ga", "Sb", "Ga", "Sb", "Ga", "Sb", "Ga", "Sb", "Sb", "Al", "Sb", "Al", "Sb", "Al", "Sb", "Al", "Ga", "Sb", "Ga", "Sb", "Ga", "Sb", "Ga", "Sb", "Sb", "Al", "Sb", "Al", "Sb", "Al", "Sb", "Al", "Ga", "Sb", "Ga", "Sb", "Ga", "Sb", "Ga", "Sb", "Sb", "Sb", "Al", "Al", "Sb", "Sb", "Al", "Al", "Ga", "Ga", "Ga", "Sb", "Sb", "Ga", "Sb", "Sb", "Sb", "Sb", "Ni", "Ni", "Ni", "Sb", "Sb", "Al", "Al", "Al", "Al", "Ni", "Ni", "Ni", "Ni", "Ni", "Ni", "Ni", "Ni", "Ni", "Ni", "Ni", "Ni", "Ni", "Ni", "Mo", "Mo", "Mo", "Mo", "Ni", "Ni", "Ni", "Ni", "Ni", "Ni", "Ni", "Ni", "Ni", "Ni", "Ni", "Ni", "Ni", "Ni", "Ni", "Ni", "Mo", "Mo", "Mo", "Mo", "Ni", "Ni", "Ni", "Ni", "Ni", "Ni", "Ni", "Ni", "Ni", "Ni", "Ni", "Ni", "Ni", "Ni", "Ni", "Ni", "Mo", "Mo", "Mo", "Mo", "Ni", "Ni", "Ni", "Ni", "Ni", "Ni", "Ni", "Ni", "Ni", "Ni", "Ni", "Ni", "Ni", "Ni", "Ni", "Ni", "Mo", "Mo", "Mo", "Mo", "Ni", "Ni", "Ni", "Ni"], "cartesian_positions_angstrom": [[0.884, 11.643, -17.989], [3.07, 5.468, -18.007], [7.428, 5.474, -17.998], [5.234, 11.618, -17.963], [4.548, 7.468, -17.57], [0.181, 7.464, -17.522], [6.65, 1.307, -17.522], [2.294, 1.33, -17.51], [8.122, 3.286, -17.224], [5.985, 9.416, -17.202], [1.594, 9.448, -17.208], [3.776, 3.281, -17.204], [7.477, 11.351, -16.796], [5.266, 5.25, -16.817], [0.905, 5.238, -16.799], [3.066, 11.416, -16.761], [2.422, 7.223, -16.374], [6.775, 7.198, -16.311], [0.126, 1.061, -16.281], [4.478, 1.054, -16.285], [1.604, 3.057, -15.954], [3.799, 9.177, -15.901], [5.954, 3.042, -15.894], [8.14, 9.132, -15.82], [5.34, 11.188, -15.469], [0.89, 11.23, -15.43], [3.081, 5.003, -15.429], [7.451, 5.04, -15.428], [4.641, 6.896, -15.131], [0.405, 6.938, -14.996], [6.489, 0.9, -14.981], [2.278, 0.853, -14.944], [1.566, 9.011, -14.871], [8.156, 2.853, -14.871], [3.702, 2.714, -14.837], [5.839, 8.926, -14.833], [3.274, 10.95, -13.958], [2.644, 6.92, -13.908], [7.623, 10.764, -13.884], [5.317, 4.666, -13.872], [7.157, 6.802, -13.823], [1.01, 4.707, -13.811], [8.67, 0.818, -13.757], [2.196, 1.618, -12.32], [5.88, 8.241, -12.056], [6.612, 1.52, -12.049], [4.314, 0.044, -11.773], [0.061, 0.025, -11.553], [3.407, 7.047, -11.362], [8.702, 4.951, -10.15], [1.961, 3.171, -9.984], [6.646, 3.289, -9.956], [4.231, 4.654, -9.842], [0.202, 10.552, -9.692], [6.591, 9.26, -9.684], [2.461, 9.039, -9.677], [4.435, 10.817, -9.623], [6.563, 1.634, -7.74], [8.691, 6.006, -7.719], [2.158, 1.625, -7.728], [0.032, 0.018, -7.621], [4.337, 6.113, -7.605], [6.546, 7.612, -7.599], [4.36, 0.137, -7.545], [2.141, 7.584, -7.513], [8.716, 10.772, -5.448], [6.537, 9.228, -5.448], [8.716, 4.62, -5.448], [6.537, 3.076, -5.448], [4.358, 10.772, -5.448], [2.179, 9.228, -5.448], [4.358, 4.62, -5.448], [2.179, 3.076, -5.448], [8.716, 0.0, -3.269], [6.537, 7.684, -3.269], [8.716, 6.152, -3.269], [6.537, 1.532, -3.269], [4.358, 0.0, -3.269], [2.179, 7.684, -3.269], [4.358, 6.152, -3.269], [2.179, 1.532, -3.269], [8.716, 10.772, -1.09], [6.537, 9.228, -1.09], [8.716, 4.62, -1.09], [6.537, 3.076, -1.09], [4.358, 10.772, -1.09], [2.179, 9.228, -1.09], [4.358, 4.62, -1.09], [2.179, 3.076, -1.09], [8.716, 0.0, 1.09], [6.537, 7.684, 1.09], [8.716, 6.152, 1.09], [6.537, 1.532, 1.09], [4.358, 0.0, 1.09], [2.179, 7.684, 1.09], [4.358, 6.152, 1.09], [2.179, 1.532, 1.09], [8.716, 10.772, 3.269], [6.537, 9.228, 3.269], [8.716, 4.62, 3.269], [6.537, 3.076, 3.269], [4.358, 10.772, 3.269], [2.179, 9.228, 3.269], [4.358, 4.62, 3.269], [2.179, 3.076, 3.269], [8.716, 0.0, 5.448], [6.537, 7.684, 5.448], [8.716, 6.152, 5.448], [6.537, 1.532, 5.448], [4.358, 0.0, 5.448], [2.179, 7.684, 5.448], [4.358, 6.152, 5.448], [2.179, 1.532, 5.448], [4.44, 4.577, 7.579], [0.083, 4.581, 7.589], [2.062, 9.288, 7.57], [6.412, 9.282, 7.577], [4.24, 10.782, 7.597], [8.59, 10.794, 7.623], [2.245, 3.004, 7.708], [6.606, 3.0, 7.735], [4.57, 6.38, 9.499], [0.214, 6.389, 9.509], [-0.021, 12.294, 9.8], [2.413, 7.869, 9.792], [6.768, 7.866, 9.796], [4.212, 12.147, 9.872], [2.105, 1.537, 9.992], [6.292, 1.503, 10.06], [8.426, 4.625, 11.481], [4.064, 4.622, 11.481], [5.652, 6.61, 11.848], [1.321, 6.59, 11.85], [7.801, 0.586, 11.923], [4.37, 10.738, 12.279], [0.094, 10.597, 12.308], [2.738, 8.42, 12.465], [0.737, 2.305, 12.489], [7.065, 8.417, 12.479], [5.081, 2.318, 12.542], [2.019, 4.382, 12.864], [6.367, 4.411, 12.852], [1.419, 0.22, 13.264], [3.548, 6.359, 13.263], [7.906, 6.358, 13.26], [5.764, 0.239, 13.314], [4.92, 8.461, 13.561], [0.588, 8.394, 13.594], [7.209, 2.235, 13.7], [2.855, 2.225, 13.731], [2.235, 10.334, 13.877], [6.569, 10.349, 13.875], [4.254, 4.165, 14.108], [8.621, 4.162, 14.107], [5.737, 6.233, 14.425], [1.384, 6.208, 14.437], [7.986, 0.064, 14.496], [3.614, 0.059, 14.502], [0.731, 1.995, 14.935], [5.073, 1.999, 14.95], [2.852, 8.152, 14.908], [7.208, 8.158, 14.905], [0.012, 10.126, 15.241], [4.369, 10.128, 15.273], [6.486, 3.991, 15.299], [2.128, 3.995, 15.321], [1.466, 12.088, 15.724], [7.946, 5.962, 15.749], [3.589, 5.96, 15.755], [5.83, 12.092, 15.74], [0.694, 7.941, 16.116], [2.894, 1.784, 16.175], [5.052, 7.946, 16.11], [7.261, 1.78, 16.156], [-0.025, 3.769, 16.578], [2.192, 9.907, 16.529], [4.337, 3.767, 16.587], [6.555, 9.912, 16.527], [1.44, 5.745, 16.977], [3.664, 11.884, 16.959], [5.798, 5.742, 16.965], [8.028, 11.88, 16.971], [2.914, 7.699, 17.373], [5.108, 1.548, 17.396], [7.27, 7.701, 17.367], [0.749, 1.549, 17.386], [6.536, 3.549, 17.819], [0.027, 9.699, 17.787], [2.175, 3.553, 17.827], [4.384, 9.7, 17.793], [7.988, 5.521, 18.237], [1.489, 11.667, 18.219], [3.629, 5.518, 18.246], [5.85, 11.664, 18.225], [7.301, 1.339, 18.64], [0.749, 7.498, 18.62], [2.941, 1.343, 18.647], [5.109, 7.495, 18.618], [0.031, 3.314, 19.064], [2.233, 9.468, 19.026], [4.39, 3.312, 19.072], [6.593, 9.467, 19.023], [1.481, 5.284, 19.487], [3.698, 11.441, 19.461], [5.84, 5.282, 19.471], [8.06, 11.441, 19.469], [5.136, 1.125, 19.894], [7.299, 7.289, 19.874], [0.78, 1.134, 19.883], [2.945, 7.289, 19.886], [6.579, 3.103, 20.32], [0.061, 9.263, 20.296], [2.224, 3.104, 20.331], [4.422, 9.255, 20.288], [5.91, 11.216, 20.704], [8.033, 5.079, 20.727], [1.542, 11.229, 20.704], [3.681, 5.07, 20.727], [7.352, 0.891, 21.141], [0.787, 7.051, 21.112], [2.986, 0.896, 21.146], [5.156, 7.038, 21.127]]}}, {"contact_face": "(121)", "contact_strains_percent": [-0.3, -2.2], "area_angstrom2": 107.2, "formula": "Al27Ga26Mo26Ni108Sb51", "electron_barrier_eV": 0.44, "hole_barrier_eV": 0.4, "interface_energy_J_per_m2": 0.82, "depth_of_the_deepest_atom_whose_bonding_differs_from_the_bulks_angstrom": 4.4, "k_mesh": [4, 2, 1], "largest_force_eV_per_angstrom": 0.071, "relaxation_settled": true, "thickest_mixed_layer_angstrom": 0.4, "contact_atoms": 134, "contact_atoms_over_3.6_angstrom_from_the_semiconductors": 81, "structure_from_the_learned_potential": {"lattice_angstrom": [[8.716, 0.0, 0.0], [0.0, 12.304, 0.0], [-1.659, 3.459, 41.031]], "species": ["Mo", "Ni", "Ni", "Ni", "Mo", "Mo", "Ni", "Ni", "Ni", "Ni", "Ni", "Ni", "Mo", "Ni", "Ni", "Ni", "Ni", "Ni", "Ni", "Ni", "Ni", "Ni", "Ni", "Ni", "Ni", "Mo", "Ni", "Mo", "Mo", "Ni", "Ni", "Ni", "Mo", "Ni", "Ni", "Ni", "Ni", "Ni", "Ni", "Al", "Al", "Al", "Ga", "Al", "Ga", "Sb", "Sb", "Sb", "Sb", "Sb", "Ga", "Ga", "Sb", "Sb", "Sb", "Ga", "Ga", "Sb", "Al", "Al", "Sb", "Al", "Sb", "Al", "Sb", "Sb", "Ga", "Sb", "Sb", "Ga", "Sb", "Ga", "Ga", "Sb", "Al", "Sb", "Al", "Sb", "Al", "Sb", "Al", "Ga", "Sb", "Ga", "Sb", "Ga", "Sb", "Ga", "Sb", "Sb", "Al", "Sb", "Al", "Sb", "Al", "Sb", "Al", "Ga", "Sb", "Ga", "Sb", "Ga", "Sb", "Ga", "Sb", "Sb", "Al", "Sb", "Al", "Sb", "Al", "Sb", "Al", "Ga", "Sb", "Ga", "Sb", "Ga", "Sb", "Ga", "Sb", "Al", "Sb", "Sb", "Al", "Al", "Al", "Sb", "Sb", "Sb", "Sb", "Sb", "Sb", "Ga", "Ga", "Ga", "Sb", "Sb", "Sb", "Ga", "Ni", "Ni", "Ni", "Ni", "Ni", "Ni", "Mo", "Ni", "Ni", "Ni", "Ni", "Ni", "Mo", "Al", "Ni", "Al", "Al", "Ni", "Ni", "Ni", "Ni", "Ni", "Ni", "Ni", "Ni", "Ni", "Ni", "Ni", "Ni", "Ni", "Ni", "Ni", "Ni", "Mo", "Mo", "Mo", "Ni", "Mo", "Ni", "Ni", "Ni", "Ni", "Ni", "Ni", "Ni", "Ni", "Mo", "Mo", "Mo", "Mo", "Ni", "Ni", "Ni", "Ni", "Ni", "Ni", "Ni", "Ni", "Ni", "Ni", "Ni", "Ni", "Ni", "Ni", "Ni", "Ni", "Mo", "Mo", "Mo", "Mo", "Ni", "Ni", "Ni", "Ni", "Ni", "Ni", "Ni", "Ni", "Ni", "Ni", "Ni", "Ni", "Ni", "Ni", "Ni", "Ni", "Mo", "Mo", "Mo", "Mo", "Ni", "Ni", "Ni", "Ni", "Ni", "Ni", "Ni", "Ni"], "cartesian_positions_angstrom": [[8.633, 9.895, -18.512], [6.489, 1.255, -18.49], [2.12, 1.259, -18.486], [2.124, 6.192, -18.459], [6.479, 3.72, -18.464], [2.133, 3.722, -18.466], [4.333, 2.502, -18.475], [8.672, 7.414, -18.429], [8.683, 0.068, -18.471], [8.69, 2.498, -18.465], [4.286, 7.412, -18.414], [6.48, 6.196, -18.425], [4.308, 9.884, -18.405], [2.144, 11.12, -18.451], [8.65, 4.959, -18.448], [4.325, 0.058, -18.428], [2.104, 8.676, -18.411], [6.475, 8.65, -18.398], [4.302, 4.974, -18.406], [6.473, 11.123, -18.384], [0.731, 11.07, -16.48], [2.794, 7.373, -16.445], [2.985, 2.473, -16.467], [7.313, 7.355, -16.426], [7.33, 2.486, -16.452], [0.702, 6.076, -16.417], [5.142, 1.266, -16.398], [7.301, 0.077, -16.405], [2.906, 0.061, -16.4], [0.736, 3.654, -16.381], [5.088, 3.663, -16.372], [7.207, 4.953, -16.34], [5.063, 6.197, -16.339], [2.882, 4.943, -16.321], [7.25, 9.785, -16.308], [2.868, 9.848, -16.295], [5.032, 8.603, -16.277], [0.774, 1.269, -16.297], [5.099, 11.132, -16.263], [0.711, 8.695, -16.149], [6.522, 8.231, -14.468], [6.162, 2.635, -14.455], [3.379, 8.302, -14.43], [1.896, 2.776, -14.441], [0.815, 12.144, -14.381], [8.412, 4.503, -14.141], [4.157, 4.598, -14.118], [6.774, 10.999, -14.116], [3.652, 11.077, -14.1], [2.297, 7.61, -12.052], [8.684, 0.065, -12.019], [0.089, 6.088, -11.997], [6.462, 1.589, -11.989], [6.575, 7.537, -11.923], [2.068, 1.754, -11.917], [4.4, 6.019, -11.828], [4.202, 0.207, -11.815], [0.017, 10.767, -9.898], [2.198, 9.219, -9.891], [6.542, 9.257, -9.872], [4.348, 10.778, -9.825], [6.563, 3.09, -9.788], [8.721, 4.652, -9.755], [2.157, 3.143, -9.682], [4.374, 4.566, -9.659], [2.167, 7.725, -7.663], [0.006, 12.264, -7.652], [6.533, 7.746, -7.656], [6.564, 1.521, -7.638], [4.376, 12.296, -7.619], [2.18, 1.501, -7.609], [8.698, 6.194, -7.596], [4.358, 6.208, -7.578], [8.716, 10.772, -5.448], [6.537, 9.228, -5.448], [8.716, 4.62, -5.448], [6.537, 3.076, -5.448], [4.358, 10.772, -5.448], [2.179, 9.228, -5.448], [4.358, 4.62, -5.448], [2.179, 3.076, -5.448], [8.716, 0.0, -3.269], [6.537, 7.684, -3.269], [8.716, 6.152, -3.269], [6.537, 1.532, -3.269], [4.358, 0.0, -3.269], [2.179, 7.684, -3.269], [4.358, 6.152, -3.269], [2.179, 1.532, -3.269], [8.716, 10.772, -1.09], [6.537, 9.228, -1.09], [8.716, 4.62, -1.09], [6.537, 3.076, -1.09], [4.358, 10.772, -1.09], [2.179, 9.228, -1.09], [4.358, 4.62, -1.09], [2.179, 3.076, -1.09], [8.716, 0.0, 1.09], [6.537, 7.684, 1.09], [8.716, 6.152, 1.09], [6.537, 1.532, 1.09], [4.358, 0.0, 1.09], [2.179, 7.684, 1.09], [4.358, 6.152, 1.09], [2.179, 1.532, 1.09], [8.716, 10.772, 3.269], [6.537, 9.228, 3.269], [8.716, 4.62, 3.269], [6.537, 3.076, 3.269], [4.358, 10.772, 3.269], [2.179, 9.228, 3.269], [4.358, 4.62, 3.269], [2.179, 3.076, 3.269], [8.716, 0.0, 5.448], [6.537, 7.684, 5.448], [8.716, 6.152, 5.448], [6.537, 1.532, 5.448], [4.358, 0.0, 5.448], [2.179, 7.684, 5.448], [4.358, 6.152, 5.448], [2.179, 1.532, 5.448], [6.525, 9.366, 7.507], [4.337, 10.814, 7.57], [0.019, 10.797, 7.588], [2.159, 9.215, 7.619], [6.622, 3.09, 7.616], [2.181, 3.061, 7.632], [0.04, 4.648, 7.69], [4.356, 4.584, 7.681], [1.615, 7.33, 9.693], [6.82, 1.442, 9.812], [2.369, 1.486, 9.857], [7.053, 6.141, 9.915], [4.652, 12.091, 9.974], [0.155, 12.037, 10.025], [4.018, 5.871, 10.037], [6.386, 9.296, 10.25], [2.256, 10.156, 10.329], [5.358, 3.651, 11.796], [1.034, 3.547, 11.875], [3.254, 12.195, 12.025], [1.026, 8.492, 12.06], [5.379, 6.109, 12.064], [5.405, 10.929, 12.099], [7.59, 12.246, 12.138], [7.66, 4.875, 12.116], [3.238, 7.36, 12.151], [7.536, 2.365, 12.144], [3.121, 2.337, 12.176], [3.103, 4.853, 12.168], [0.991, 10.985, 12.265], [7.652, 9.848, 12.269], [7.499, 7.421, 12.273], [1.006, 6.024, 12.279], [5.319, 8.5, 12.297], [1.01, 1.037, 12.381], [5.359, 0.971, 12.394], [3.298, 9.789, 12.417], [6.121, 4.822, 14.197], [3.951, 6.063, 14.213], [6.115, 2.357, 14.282], [1.786, 7.267, 14.261], [1.754, 2.362, 14.303], [8.358, 8.53, 14.295], [3.907, 1.115, 14.296], [8.266, 1.122, 14.293], [6.125, 7.252, 14.287], [8.325, 10.994, 14.302], [3.997, 11.001, 14.312], [1.766, 4.79, 14.289], [8.297, 6.069, 14.275], [6.18, 12.19, 14.308], [1.826, 12.197, 14.309], [6.15, 9.762, 14.322], [1.784, 9.747, 14.326], [8.282, 3.578, 14.293], [3.968, 8.497, 14.354], [3.916, 3.57, 14.321], [2.54, 1.111, 16.37], [6.894, 1.114, 16.356], [4.719, 7.259, 16.352], [0.368, 7.266, 16.334], [4.726, 2.348, 16.355], [0.365, 2.352, 16.351], [6.915, 8.5, 16.35], [2.552, 8.505, 16.374], [2.548, 6.036, 16.339], [6.898, 6.026, 16.354], [4.731, 12.195, 16.381], [0.376, 12.197, 16.37], [2.534, 3.552, 16.374], [6.887, 3.558, 16.329], [4.721, 9.711, 16.385], [0.358, 9.718, 16.385], [4.731, 4.805, 16.33], [0.371, 4.801, 16.348], [6.916, 10.951, 16.389], [2.559, 10.95, 16.385], [1.125, 3.548, 18.423], [5.483, 3.552, 18.41], [3.299, 9.704, 18.445], [7.655, 9.703, 18.437], [3.321, 4.787, 18.41], [7.68, 4.784, 18.406], [5.49, 10.94, 18.444], [1.137, 10.946, 18.446], [1.122, 8.468, 18.441], [5.482, 8.468, 18.44], [3.309, 2.313, 18.456], [7.662, 2.318, 18.429], [1.126, 5.996, 18.421], [5.48, 5.996, 18.418], [3.297, 12.152, 18.463], [7.654, 12.152, 18.446], [3.31, 7.234, 18.437], [7.67, 7.232, 18.426], [5.488, 1.086, 18.457], [1.133, 1.087, 18.453], [8.428, 5.989, 20.475], [4.069, 5.988, 20.473], [1.882, 12.145, 20.534], [6.228, 12.132, 20.504], [1.905, 7.232, 20.503], [6.26, 7.228, 20.495], [4.074, 1.076, 20.547], [8.434, 1.078, 20.501], [8.428, 10.911, 20.512], [4.06, 10.905, 20.527], [1.896, 4.752, 20.489], [6.254, 4.763, 20.478], [8.412, 8.436, 20.51], [4.055, 8.437, 20.524], [1.888, 2.282, 20.532], [6.228, 2.292, 20.516], [1.891, 9.673, 20.532], [6.245, 9.672, 20.53], [4.075, 3.52, 20.518], [8.435, 3.519, 20.501]]}, "structure_relaxed_in_r2scan": {"lattice_angstrom": [[8.716, 0.0, 0.0], [0.0, 12.304, 0.0], [-1.65, 3.485, 41.032]], "species": ["Mo", "Ni", "Ni", "Ni", "Mo", "Mo", "Ni", "Ni", "Ni", "Ni", "Ni", "Ni", "Mo", "Ni", "Ni", "Ni", "Ni", "Ni", "Ni", "Ni", "Ni", "Ni", "Ni", "Ni", "Ni", "Mo", "Ni", "Mo", "Mo", "Ni", "Ni", "Ni", "Mo", "Ni", "Ni", "Ni", "Ni", "Ni", "Ni", "Al", "Al", "Al", "Ga", "Al", "Ga", "Sb", "Sb", "Sb", "Sb", "Sb", "Ga", "Ga", "Sb", "Sb", "Sb", "Ga", "Ga", "Sb", "Al", "Al", "Sb", "Al", "Sb", "Al", "Sb", "Sb", "Ga", "Sb", "Sb", "Ga", "Sb", "Ga", "Ga", "Sb", "Al", "Sb", "Al", "Sb", "Al", "Sb", "Al", "Ga", "Sb", "Ga", "Sb", "Ga", "Sb", "Ga", "Sb", "Sb", "Al", "Sb", "Al", "Sb", "Al", "Sb", "Al", "Ga", "Sb", "Ga", "Sb", "Ga", "Sb", "Ga", "Sb", "Sb", "Al", "Sb", "Al", "Sb", "Al", "Sb", "Al", "Ga", "Sb", "Ga", "Sb", "Ga", "Sb", "Ga", "Sb", "Al", "Sb", "Sb", "Al", "Al", "Al", "Sb", "Sb", "Sb", "Sb", "Sb", "Sb", "Ga", "Ga", "Ga", "Sb", "Sb", "Sb", "Ga", "Ni", "Ni", "Ni", "Ni", "Ni", "Ni", "Mo", "Ni", "Ni", "Ni", "Ni", "Ni", "Mo", "Al", "Ni", "Al", "Al", "Ni", "Ni", "Ni", "Ni", "Ni", "Ni", "Ni", "Ni", "Ni", "Ni", "Ni", "Ni", "Ni", "Ni", "Ni", "Ni", "Mo", "Mo", "Mo", "Ni", "Mo", "Ni", "Ni", "Ni", "Ni", "Ni", "Ni", "Ni", "Ni", "Mo", "Mo", "Mo", "Mo", "Ni", "Ni", "Ni", "Ni", "Ni", "Ni", "Ni", "Ni", "Ni", "Ni", "Ni", "Ni", "Ni", "Ni", "Ni", "Ni", "Mo", "Mo", "Mo", "Mo", "Ni", "Ni", "Ni", "Ni", "Ni", "Ni", "Ni", "Ni", "Ni", "Ni", "Ni", "Ni", "Ni", "Ni", "Ni", "Ni", "Mo", "Mo", "Mo", "Mo", "Ni", "Ni", "Ni", "Ni", "Ni", "Ni", "Ni", "Ni"], "cartesian_positions_angstrom": [[8.627, 9.884, -18.523], [6.465, 1.249, -18.51], [2.106, 1.246, -18.502], [2.105, 6.178, -18.432], [6.475, 3.714, -18.462], [2.122, 3.715, -18.473], [4.312, 2.493, -18.486], [8.656, 7.405, -18.429], [8.666, 0.052, -18.47], [8.673, 2.48, -18.471], [4.26, 7.4, -18.409], [6.464, 6.184, -18.405], [4.304, 9.866, -18.42], [2.137, 11.1, -18.446], [8.648, 4.941, -18.414], [4.31, 0.046, -18.418], [2.078, 8.66, -18.425], [6.459, 8.632, -18.414], [4.297, 4.954, -18.368], [6.466, 11.109, -18.387], [0.702, 11.075, -16.49], [2.739, 7.375, -16.427], [2.953, 2.448, -16.492], [7.294, 7.354, -16.413], [7.309, 2.46, -16.47], [0.69, 6.078, -16.394], [5.118, 1.265, -16.391], [7.273, 0.068, -16.425], [2.875, 0.057, -16.441], [0.704, 3.629, -16.36], [5.058, 3.637, -16.359], [7.185, 4.948, -16.337], [5.047, 6.189, -16.324], [2.859, 4.928, -16.31], [7.22, 9.786, -16.317], [2.839, 9.837, -16.314], [5.015, 8.595, -16.31], [0.756, 1.252, -16.246], [5.062, 11.13, -16.265], [0.677, 8.7, -16.15], [6.48, 8.24, -14.471], [6.204, 2.694, -14.442], [3.451, 8.305, -14.449], [1.94, 2.814, -14.443], [0.698, 12.084, -14.378], [8.4, 4.488, -14.128], [4.182, 4.646, -14.115], [6.664, 11.006, -14.152], [3.553, 11.087, -14.112], [2.333, 7.634, -12.081], [8.804, 0.107, -11.993], [0.138, 6.099, -12.013], [6.517, 1.567, -12.014], [6.618, 7.535, -11.93], [2.142, 1.814, -11.915], [4.427, 6.042, -11.805], [4.251, 0.196, -11.813], [0.052, 10.788, -9.886], [2.218, 9.211, -9.891], [6.578, 9.261, -9.884], [4.37, 10.774, -9.811], [6.582, 3.078, -9.801], [8.74, 4.659, -9.764], [2.192, 3.164, -9.664], [4.41, 4.583, -9.643], [2.179, 7.71, -7.657], [0.015, 12.262, -7.65], [6.552, 7.747, -7.655], [6.574, 1.514, -7.634], [4.386, 12.299, -7.621], [2.187, 1.493, -7.602], [8.708, 6.192, -7.605], [4.381, 6.218, -7.576], [8.716, 10.772, -5.448], [6.537, 9.228, -5.448], [8.716, 4.62, -5.448], [6.537, 3.076, -5.448], [4.358, 10.772, -5.448], [2.179, 9.228, -5.448], [4.358, 4.62, -5.448], [2.179, 3.076, -5.448], [8.716, 0.0, -3.269], [6.537, 7.684, -3.269], [8.716, 6.152, -3.269], [6.537, 1.532, -3.269], [4.358, 0.0, -3.269], [2.179, 7.684, -3.269], [4.358, 6.152, -3.269], [2.179, 1.532, -3.269], [8.716, 10.772, -1.09], [6.537, 9.228, -1.09], [8.716, 4.62, -1.09], [6.537, 3.076, -1.09], [4.358, 10.772, -1.09], [2.179, 9.228, -1.09], [4.358, 4.62, -1.09], [2.179, 3.076, -1.09], [8.716, 0.0, 1.09], [6.537, 7.684, 1.09], [8.716, 6.152, 1.09], [6.537, 1.532, 1.09], [4.358, 0.0, 1.09], [2.179, 7.684, 1.09], [4.358, 6.152, 1.09], [2.179, 1.532, 1.09], [8.716, 10.772, 3.269], [6.537, 9.228, 3.269], [8.716, 4.62, 3.269], [6.537, 3.076, 3.269], [4.358, 10.772, 3.269], [2.179, 9.228, 3.269], [4.358, 4.62, 3.269], [2.179, 3.076, 3.269], [8.716, 0.0, 5.448], [6.537, 7.684, 5.448], [8.716, 6.152, 5.448], [6.537, 1.532, 5.448], [4.358, 0.0, 5.448], [2.179, 7.684, 5.448], [4.358, 6.152, 5.448], [2.179, 1.532, 5.448], [6.514, 9.358, 7.52], [4.325, 10.81, 7.563], [-0.003, 10.814, 7.594], [2.136, 9.234, 7.617], [6.605, 3.096, 7.625], [2.166, 3.053, 7.645], [0.028, 4.658, 7.697], [4.329, 4.593, 7.677], [1.576, 7.372, 9.677], [6.798, 1.456, 9.814], [2.36, 1.465, 9.854], [7.017, 6.161, 9.884], [4.691, 12.086, 9.959], [0.17, 12.062, 10.03], [3.916, 5.818, 10.038], [6.384, 9.293, 10.272], [2.28, 10.207, 10.338], [5.39, 3.628, 11.854], [1.042, 3.529, 11.819], [3.248, 12.203, 11.982], [1.045, 8.48, 12.045], [5.373, 6.102, 12.012], [5.413, 10.917, 12.089], [7.59, 12.256, 12.131], [7.671, 4.892, 12.081], [3.265, 7.366, 12.13], [7.561, 2.365, 12.154], [3.122, 2.339, 12.194], [3.119, 4.849, 12.174], [0.992, 10.988, 12.262], [7.658, 9.845, 12.269], [7.528, 7.406, 12.249], [1.038, 5.992, 12.312], [5.333, 8.492, 12.325], [1.018, 1.036, 12.415], [5.356, 0.941, 12.419], [3.284, 9.784, 12.417], [6.137, 4.827, 14.196], [3.968, 6.051, 14.201], [6.124, 2.356, 14.261], [1.812, 7.269, 14.229], [1.764, 2.363, 14.301], [8.371, 8.527, 14.273], [3.918, 1.107, 14.308], [8.276, 1.113, 14.306], [6.152, 7.257, 14.264], [8.344, 11.0, 14.292], [4.027, 11.007, 14.292], [1.785, 4.786, 14.289], [8.32, 6.064, 14.26], [6.201, 12.184, 14.323], [1.84, 12.189, 14.32], [6.166, 9.755, 14.347], [1.798, 9.75, 14.351], [8.306, 3.574, 14.257], [3.974, 8.496, 14.342], [3.935, 3.558, 14.32], [2.552, 1.114, 16.377], [6.904, 1.122, 16.361], [4.735, 7.254, 16.345], [0.39, 7.267, 16.325], [4.742, 2.347, 16.356], [0.374, 2.352, 16.344], [6.926, 8.491, 16.36], [2.565, 8.5, 16.381], [2.556, 6.04, 16.346], [6.91, 6.029, 16.35], [4.732, 12.188, 16.389], [0.379, 12.196, 16.381], [2.548, 3.554, 16.362], [6.901, 3.563, 16.306], [4.722, 9.711, 16.38], [0.357, 9.722, 16.381], [4.737, 4.804, 16.316], [0.375, 4.797, 16.329], [6.913, 10.944, 16.394], [2.559, 10.945, 16.39], [1.137, 3.555, 18.413], [5.497, 3.559, 18.401], [3.307, 9.707, 18.459], [7.661, 9.708, 18.448], [3.332, 4.79, 18.41], [7.688, 4.788, 18.404], [5.493, 10.94, 18.457], [1.14, 10.947, 18.458], [1.124, 8.474, 18.443], [5.485, 8.47, 18.445], [3.313, 2.318, 18.455], [7.666, 2.326, 18.428], [1.126, 6.004, 18.409], [5.483, 6.003, 18.408], [3.296, 12.156, 18.46], [7.653, 12.158, 18.444], [3.307, 7.236, 18.433], [7.666, 7.233, 18.426], [5.483, 1.088, 18.446], [1.129, 1.09, 18.448], [8.434, 6.0, 20.475], [4.075, 6.004, 20.471], [1.885, 12.16, 20.542], [6.235, 12.138, 20.512], [1.904, 7.239, 20.51], [6.261, 7.235, 20.507], [4.074, 1.08, 20.547], [8.433, 1.078, 20.501], [8.426, 10.911, 20.514], [4.054, 10.913, 20.534], [1.902, 4.764, 20.48], [6.257, 4.77, 20.474], [8.402, 8.446, 20.514], [4.048, 8.449, 20.531], [1.877, 2.301, 20.522], [6.225, 2.296, 20.508], [1.878, 9.676, 20.544], [6.232, 9.674, 20.54], [4.067, 3.528, 20.506], [8.428, 3.524, 20.492]]}}], "notes_on_the_results": {"notes": ["the chemical potentials given are in the middle of the range that the two crystals allow; the search could add or remove atoms at those, as if from a reservoir, and the interface energy includes what that gained; had the two crystals been their only source, with pure elements left over, the same cells would give about 0.8 J/m², or less if those elements reacted in turn"]}, "run_times": ["structure search with the learned potential PET-MAD, 5 runs (188 to 238 atoms): 1,119 to 1,865 s each on 16 vCPUs (AMD EPYC).", "r²SCAN relaxation in our DFT code, 2 runs (222 to 238 atoms): 323 to 394 s each on 60 vCPUs (AMD EPYC).", "r²SCAN single point in our DFT code (222 atoms): 1,701 s on 60 vCPUs (AMD EPYC).", "r²SCAN single point in our DFT code (238 atoms): 350 s on 60 vCPUs (AMD EPYC)."]}